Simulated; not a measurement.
{"formula": "LaZnAsO", "space_group": "P4/nmm", "property": "core-level binding energy in X-ray photoemission", "of": {"line": "Zn 2p3/2"}, "method": {"name": "HSE06 without the valence electrons' spin–orbit coupling, with a core electron taken out of one atom in a supercell of 64 atoms, and the valence electrons relaxed (ΔSCF)", "program": "dft", "known_error": "In our tests without moments, this calculation in HSE06 put 15 measured lines of elements past Ti too low by 0.4 to 2.8 eV, so only differences between one element's crystals should be set against measurements."}, "notes": ["The hole leaves the supercell charged. The DFT code adds 0.22 eV for its periodic images, with the electrons' permittivity of 7.3 to 9.6 that it gives in r²SCAN.", "Counted from the valence band's top, an energy tells as much of that top as of the atom's charge, and a spectrum that is counted from the Fermi level would lie higher.", "The energies are the calculation's own, with no measured line to set their scale. In the supercell, the DFT code's search for a lower state of the electrons was off. Satellites, vibrations and surfaces are left out."], "structure": {"origin_choice": 2, "cell": {"a": 4.09, "c": 9.109}, "sites": [["La", "2c", 0.25, 0.25, 0.3662], ["Zn", "2a", 0.75, 0.25, 0], ["As", "2c", 0.25, 0.25, 0.8314], ["O", "2b", 0.75, 0.25, 0.5]], "relaxed_in": "r²SCAN", "starting_structure": "a calculated one from the Materials Project"}, "values": {"binding_energy_from_the_valence_band_top_eV": 1019.0, "counted_from": "the valence band's top"}, "ground_state": {"method": "r²SCAN", "program": "dft", "energy_above_hull_meV_per_atom": 0, "magnetic_order": "none"}, "notes_on_the_results": {"notes": ["The same calculation in plain r²SCAN gives 1024.50 eV. Part of that difference is the core's own, and alike in all of the element's crystals.", "The remaining notes are on the crystal's structure and ground state.", "At its size, the gap in r²SCAN is typically 20 to 40% too narrow, by our tests, and can be under half the real one."]}, "run_times": {"this_property": ["HSE06 single point (8 atoms, 64 k-points): 9 s on 16 vCPUs (AMD EPYC).", "r²SCAN DFPT permittivity and Born charges with their ground state (8 atoms, 216 k-points, further k-points of its own for the field's response): 21 s on 16 vCPUs (AMD EPYC).", "pydefect, image-charge correction: 1 s on 4 vCPUs (Intel Xeon).", "HSE06 ΔSCF core-level binding energy from a ground state and a spin-polarised core-hole run (64 atoms, 2×2×2 k-mesh): 50 min on 32 vCPUs (AMD EPYC).", "r²SCAN single point (8 atoms, 64 k-points): 3 s on 4 vCPUs (AMD EPYC).", "r²SCAN ΔSCF core-level binding energy from a ground state and a spin-polarised core-hole run (64 atoms, 2×2×2 k-mesh): 46 s on 16 vCPUs (AMD EPYC).", "Together these used 27 vCPU-hours."]}}